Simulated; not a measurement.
{"formula": "Fe3Ni", "space_group": "Immm", "property": "plasma frequency and Fermi velocity", "method": {"name": "r²SCAN", "program": "The DFT code and BoltzTraP2 26.3.1", "known_error": "In our tests on 28 metals, its plasma frequencies missed the measured ones by 13% in the median and were mostly too high, most of all in the magnets Fe and FeSn, at 1.7 and 2.6 times the measured."}, "notes": ["BoltzTraP2 interpolated the bands from 638 irreducible k-points. The sums over the Fermi surface are at 300 K, without spin–orbit coupling. The plasma frequency is Drude's, unscreened. All electrons are taken to have one mean free path λ, which isn't calculated. Correlations that make electrons heavier are left out.", "These are the figures of the magnetic order that is given, and can change much with that order.", "The remaining notes are on the crystal's structure and ground state.", "r²SCAN puts the magnetic metals Cr, Fe and Co too low in energy beside many of their compounds, so one that has been made can seem unstable, most of all where that element is among its competing phases.", "r²SCAN can give a metal moments that are too large, or that the real one lacks, and can choose the wrong order."], "caution": "The crystal's structure or ground state is in some doubt; see the notes after the results.", "structure": {"cell": {"a": 2.894, "b": 3.997, "c": 8.012}, "sites": [["Fe", "2a", 0, 0, 0], ["Fe", "4j", 0.5, 0, 0.2491], ["Ni", "2c", 0.5, 0.5, 0]], "relaxed_in": "r²SCAN", "starting_structure": "a calculated one from the Alexandria database"}, "values": {"plasma_frequency_eV": 6.65, "rms_fermi_velocity_1e5_m_per_s": 4.99, "resistivity_times_mean_free_path_1e-16_ohm_m2": 7.64, "lowest_plasma_frequency_eV": 6.45, "highest_plasma_frequency_eV": 6.9, "resistivity_times_mean_free_path_along_best_axis_1e-16_ohm_m2": 5.99, "resistivity_times_mean_free_path_along_worst_axis_1e-16_ohm_m2": 8.98, "spin_polarisation_of_current_percent": 60}, "ground_state": {"method": "r²SCAN", "program": "dft", "energy_above_hull_meV_per_atom": 30, "magnetic_order": "ferromagnetic"}, "notes_on_the_results": {"notes": ["The plasma frequency is 6.90 eV along a, 6.61 along c and 6.45 along b, with a root mean square of 6.65.", "The resistivity times λ is 5.99 × 10⁻¹⁶ Ω m² along a, 8.76 along c and 8.98 along b, with a harmonic mean of 7.64.", "The mean plasma frequency is 5.96 eV for the majority spin and 2.96 eV for the minority spin, which add in squares. In these sums the two spins have 0.14 and 0.65 states per eV and atom, with root-mean-square velocities of 10.7 and 2.44 × 10⁵ m/s. With one relaxation time, the current's spin polarisation is 60%, in favour of the majority spin.", "The remaining notes are on the crystal's structure and ground state.", "The crystal's relaxation moved far from the starting structure.", "The crystal's relaxation began in space group C2/m with 4 atoms in the primitive cell, and ended within 0.03 Å of the higher symmetry of space group Immm."]}, "run_times": {"this_property": ["r²SCAN single point with band energies, 3 runs (4 atoms, 5,184 k-points, spin-polarised): from 26 s (bands at 320 k-points) to 29 s (bands at 249 k-points) on 16 vCPUs (Intel Xeon), summing to 82 s.", "BoltzTraP2, band interpolation and Boltzmann transport, 2 runs (4 atoms, 8 bands): 22 s (249 irreducible k-points) and 24 s (638 irreducible k-points) on 4 vCPUs (AMD EPYC).", "Together these used 25 vCPU-minutes."]}}